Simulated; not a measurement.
{"formula": "U(BH4)4", "space_group": "Cmcm", "property": "one free layer's structure and bands, and the energy to peel it off the crystal", "method": {"name": "r²SCAN+rVV10, with HSE06 for the gap that is marked so", "program": "dft", "known_error": "Layers with moments or a Hubbard U are all but untested against measurement, and in our tests of r²SCAN+rVV10 on others its exfoliation energies lay within the wide scatter of measurements for three crystals and 35% under the one measurement for a fourth, the gaps of 11 monolayers were on average a fifth narrower than tunnelling spectra give on a substrate (which itself narrows them), and the ionisation energies of three dichalcogenides were within 0.15 eV of the usual values on a substrate, so that with the narrow gaps their affinities came out 0.4 to 0.6 eV too large, while wide-gap BN's ionisation energy was 1.5 eV too small. Those tests were all without HSE06."}, "notes": ["The f electrons may fill other orbitals in each run in HSE06 or with spin–orbit coupling, which isn't checked, so those gaps are less sure.", "The layer's other figures leave out spin–orbit coupling.", "The free layer keeps the order of spins that it has within the crystal, and no other was tried.", "The shortest contact between the crystal's layers is H–H.", "The layer was relaxed with about 14 Å of vacuum between its images, keeping its symmetry, and wasn't tested for distortions or unstable vibrations. Its cell is converged to about 0.3% by its stress, with any steps made between relaxations in fixed cells.", "The space group and the ground state are the bulk crystal's, as are the sizes of the errors in the later notes, though their warnings about the method hold for the layer too.", "The remaining notes are on the crystal's structure and ground state.", "A real form can lie above another if it is made at high pressure or temperature. DFT can also misrank two forms, as r²SCAN puts rutile above anatase, and hcp Co above bcc.", "A partly filled 5f shell has several states in r²SCAN, and a calculation can end in one that is up to 0.1 eV per atom above the lowest, with another gap and another ranking of the magnetic orders.", "The ground state's moments on uranium are the spins alone, without the orbital moments that spin–orbit coupling brings. The real moments on uranium, and their order, may be quite different, or they may vanish.", "r²SCAN puts the filled 5f levels of uranium too high and the empty ones too low, so the real gap may be much wider than r²SCAN's.", "r²SCAN+rVV10 can choose the wrong magnetic order, or give one to a crystal that really has none."], "caution": "Some of these results are doubtful; see the notes after them.", "structure": {"free_layer": {"layer_group_in_its_standard_setting": "cm2m", "cell": {"a": 5.538, "b": 5.538, "gamma": 92.64}, "columns": ["element", "x", "y", "height_Å", "moment_within_its_sphere_μB"], "atoms": [["U", 0.8049, 0.8049, 0.0, 1.67], ["B", 0.7288, 0.7288, -2.436, 0.0], ["B", 0.312, 0.8909, 0.0, 0.0], ["B", 0.8909, 0.312, 0.0, 0.0], ["B", 0.7288, 0.7288, 2.436, 0.0], ["H", 0.6917, 0.6917, -3.59, 0.0], ["H", 0.6895, 0.9378, -2.064, 0.0], ["H", 0.9378, 0.6895, -2.064, 0.0], ["H", 0.6009, 0.6009, -1.671, -0.01], ["H", 0.1914, 0.9027, -1.02, 0.0], ["H", 0.9027, 0.1914, -1.02, 0.0], ["H", 0.0574, 0.4658, 0.0, 0.0], ["H", 0.4043, 0.6928, 0.0, 0.0], ["H", 0.4658, 0.0574, 0.0, 0.0], ["H", 0.6928, 0.4043, 0.0, 0.0], ["H", 0.1914, 0.9027, 1.02, 0.0], ["H", 0.9027, 0.1914, 1.02, 0.0], ["H", 0.6009, 0.6009, 1.671, -0.01], ["H", 0.6895, 0.9378, 2.064, 0.0], ["H", 0.9378, 0.6895, 2.064, 0.0], ["H", 0.6917, 0.6917, 3.59, 0.0]], "relaxed_in": "r²SCAN+rVV10"}, "bulk_crystal": {"cell": {"a": 7.883, "b": 7.794, "c": 11.596}, "sites": [["U", "4c", 0, 0.1954, 0.25], ["B", "8f", 0, 0.2648, 0.0392], ["B", "8g", 0.2135, 0.9046, 0.25], ["H", "8f", 0, 0.3014, 0.5606], ["H", "8f", 0, 0.3913, 0.104], ["H", "8g", 0.1375, 0.4531, 0.25], ["H", "8g", 0.2024, 0.7474, 0.25], ["H", "16h", 0.1266, 0.182, 0.0707], ["H", "16h", 0.1475, 0.0405, 0.662]], "relaxed_in": "r²SCAN+rVV10", "starting_structure": "a calculated one from the Materials Project"}}, "values": {"exfoliation_energy_meV_per_Å2": 12.5, "exfoliation_energy_meV_per_atom": 18, "layer_band_gap_eV": 0.98, "layer_gap_is_direct": true, "layer_valence_top_at": "Γ", "layer_conduction_bottom_at": "Γ", "layer_band_gap_hse06_eV": 3.07, "layer_band_gap_with_spin_orbit_eV": 0.89, "layer_ionisation_energy_eV": 6.6, "layer_electron_affinity_eV": 5.62, "layer_magnetic_order": "ferromagnetic", "layer_net_moment_μB_per_formula_unit": 2.0, "layer_thickness_between_outermost_nuclei_Å": 7.18, "layer_strain_when_freed_percent": {"least": -1.9, "greatest": 1.6}, "layer_spacing_in_the_crystal_Å": 5.8, "shortest_contact_between_layers_Å": 2.45}, "ground_state": {"method": "r²SCAN+rVV10", "program": "dft", "energy_above_hull_meV_per_atom": 7, "magnetic_order": "ferromagnetic", "kind_of_order_is_decided_in_this_method": false}, "notes_on_the_results": {"notes": ["Where the edges lie is less sure than the gap, since other valleys may come close.", "In HSE06, by the DFT code, at the same positions and without spin–orbit coupling, the layer's gap is 3.07 eV. The crystal's gap in HSE06 is 3.05 eV.", "In the DFT code's r²SCAN+rVV10, the layer's gap is 0.89 eV with spin–orbit coupling and 0.98 eV without. The run with the coupling was started with the spins along the layer's normal.", "The layer keeps about the crystal's gap, which suggests that its f electrons fill the same orbitals. If they don't, the exfoliation energy may be far off.", "The remaining notes are on the crystal's structure and ground state.", "The crystal lies 7 meV per atom above another structure of this formula, one from the Materials Project in space group P4_32_12.", "The magnetic order is undecided, since the lowest states are too close to rank with confidence."]}, "run_times": {"this_property": ["r²SCAN+rVV10 single point, 9 runs (spin-polarised): from 31 s (21 atoms, 36 k-points, cell with vacuum) to 64 s (42 atoms, 144 k-points) on 16 vCPUs (AMD EPYC), summing to 6.3 min.", "r²SCAN+rVV10 relaxation in a fixed cell, 5 runs (spin-polarised): from 97 s (21 atoms, 36 k-points, cell with vacuum, 6 steps) to 4.8 min (42 atoms, 144 k-points, 7 steps) on 16 vCPUs (AMD EPYC), summing to 12 min.", "r²SCAN+rVV10 single point with band energies, 5 runs (21 atoms, spin-polarised, cell with vacuum): from 25 s (36 k-points, bands at 8 k-points) to 44 s (36 k-points, bands at 62 k-points) on 16 vCPUs (AMD EPYC), summing to 2.9 min.", "HSE06 single point with band energies, 2 runs (21 atoms, 15 k-points, bands at 3 k-points, spin-polarised, cell with vacuum): 3.2 to 4.7 min each on 32 vCPUs (AMD EPYC).", "HSE06 single point with band energies, 2 runs (42 atoms, 18 k-points, bands at 3 k-points, spin-polarised): 2.7 to 2.9 min each on 16 vCPUs (AMD EPYC).", "PBEsol+U single point, 4 runs (spin-polarised): from 11 s to 15 s (both of those: 21 atoms, 9 k-points, cell with vacuum) on 4 vCPUs (AMD EPYC), summing to 49 s.", "PBEsol+U search for the lowest filling of the orbitals, 2 runs (spin-polarised, light settings): 33 s (42 atoms, 8 k-points) and 34 s (21 atoms, 9 k-points, cell with vacuum) on 4 vCPUs (AMD EPYC).", "r²SCAN+rVV10+SOC single point with band energies (21 atoms, 24 k-points, bands at 13 k-points, cell with vacuum): 1.8 min on 16 vCPUs (AMD EPYC).", "Together these used 12 vCPU-hours."]}}